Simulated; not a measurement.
{"formula": "Li3YSe3", "space_group": "R-3", "property": "electric field gradients and quadrupole couplings", "method": {"name": "r²SCAN", "program": "dft", "known_error": "In our tests on 74 crystals, 83 quadrupole couplings of various elements lay typically 10% from the measured ones, and within 25% four times in five, though small ones can be far off."}, "notes": ["The gradients are for atoms at rest. Vzz is the tensor's principal value of largest size. A coupling is the size of eQVzz/h, for the isotope's tabulated quadrupole moment Q (Stone, IAEA, INDC(NDS)-0833, 2021).", "The remaining notes are on the crystal's structure and ground state.", "The gap in r²SCAN is typically 20 to 30% too narrow, by our tests."], "caution": "Some of these results are doubtful; see the notes after them.", "values": {"sites": {"Li": {"Vzz_1e21_V_per_m2": -0.03, "asymmetry": 0.47, "Vzz_axis": "at 33° to its shortest bond (to Se)", "isotope": "7Li", "quadrupole_coupling_size_MHz": 0.029, "highest_NQR_line_MHz": 0.015}, "Y": {"Vzz_1e21_V_per_m2": -0.68, "asymmetry": 0.0}, "Se": {"Vzz_1e21_V_per_m2": 3.09, "asymmetry": 0.86}}}, "structure": {"cell": {"a": 7.294, "c": 20.163}, "sites": [["Li", "18f", 0.0091, 0.3069, 0.1212], ["Y", "6c", 0, 0, 0.3339], ["Se", "18f", 0.0042, 0.3635, 0.9171]], "relaxed_in": "r²SCAN", "starting_structure": "a calculated one from the Alexandria database"}, "ground_state": {"method": "r²SCAN", "program": "dft", "energy_above_hull_meV_per_atom": 24, "magnetic_order": "none"}, "notes_on_the_results": {"notes": ["Where the asymmetry is near 1, Vzz's sign and axis say little."]}, "run_times": {"this_property": ["r²SCAN single point with electric field gradients (14 atoms, 5×5×5 k-mesh): 28 s on 4 vCPUs (Intel Xeon)."]}}